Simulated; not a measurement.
{"material": "amorphous SiO₂/largely crystalline HfO₂ with an oxide layer of 75% Ca and 25% Ra", "family": "dipole layers between amorphous silica and largely crystalline hafnia", "design": {"dopant": "Ca", "codopant": "Ra", "share": 25}, "added_cations_1e14_per_cm2": {"Ca": 5.44, "Ra": 1.81}, "method": "Learned potentials made this structure. NEP89 quenched the two films, and PET-MAD relaxed them, and then, with every mass set to 25 u, melted the middle of the stack at 5000 K, held it at 3200 K for 4.5 ps, cooled it to 1400 K in 9 ps and then to 100 K, and relaxed it. r²SCAN at 500 eV (PAW, Γ point, dipole correction) then relaxed it for up to 12 steps, towards 0.12 eV/Å. Atoms tagged 0 stayed where the potentials put them, and those tagged 2 moved as one body. The undoped stacks' and crystalline oxides' values were calculated beforehand in the DFT code, with the same PAW files. A threshold shift is the vacuum step of a blank, which is the same stack with a layer of HfO₂, less this stack's.", "check_against_measurements": "This method missed its check: for six elements, differences between mean shifts were 0.32 V off, where 0.25 was allowed and predicting no change gives 0.44. That supports a large change's direction, and not its size. The other quantities are unchecked. No measured shift was compared for Ca. No measured shift was compared for Ra.", "limits": "There is no silicon channel, gate metal or fixed charge, and the layer was put at the interface by hand. The potentials have no explicit long-range electrostatics. PET-MAD's energies favour large dipoles more than r²SCAN's do, so it probably exaggerates differences between layers. The slab's free faces can set its gap. The melt's height is fixed by an assumed volume for each oxide, which the added thickness mostly repeats.", "note": "This is one small glass. Its step scatters from glass to glass by 0.6 to 1.2 V, depending on the layer, so only the mean of many is a prediction. A state's shares are as the DFT code divides it among the atoms, and another division would give other shares.", "zero_of_the_shifts": "The blank only adds HfO₂ to HfO₂, which should shift nothing, yet its vacuum step lies 0.26 ± 0.05 V from that of the stack with no layer, for an unknown cause. So the zero of these shifts is unsure by about that much, and those from the blank were mostly more negative than the measured ones.", "threshold_shift_of_all_cells_V": {"mean": -1.107, "standard_error": 0.083, "cells": 127, "mean_from_the_stack_with_no_layer": -0.846}, "r2SCAN": {"vacuum_step_hafnia_less_silica_eV": -1.615, "slab_gap_eV": 3.513, "highest_filled_state_shares": {"O": 0.93, "Si": 0.01, "Hf": 0.01, "Ra": 0.02, "Ca": 0.03}, "lowest_empty_state_shares": {"O": 0.4, "Si": 0.0, "Hf": 0.6, "Ra": 0.0, "Ca": 0.0}, "threshold_shift_V": 0.47, "largest_force_left_eV_per_angstrom": 0.203, "dopants": {"Ca": {"effective_coordination_number": 4.36, "oxygen_bond_angstrom": 2.316, "share_of_its_oxygens_on_Si": 0.71, "share_of_its_oxygens_on_Hf": 0.46}, "Ra": {"effective_coordination_number": 6.02, "oxygen_bond_angstrom": 2.782, "share_of_its_oxygens_on_Si": 0.67, "share_of_its_oxygens_on_Hf": 0.5}}, "Si_O_Si_bridges": 40, "oxygens_on_one_Si": 16, "O_O_bonds": 0}, "structure_from_the_learned_potentials": {"cell_angstrom": [10.5, 10.5, 29.0], "elements": "O O O O O O O O O Si O O Si Si O Si Si Si O O O O O O O Si O O O O O Si O O O O O O O O O O Si Si Si O Si O O O Si O O O Si Si O O Si Si Si O Si O Si Si O O Si O Si Si O Hf O O Hf Hf Hf O O Hf Hf O O O O Hf O O O O Hf Hf Hf Hf Hf O O O O Hf Hf O O O Hf O Hf O O O Hf Hf O O Hf O O Hf O Hf O O O Hf Hf O O O O O O Hf O O O O O O O O O O O O O O O Ra Ca O Ra Ca Ca Ca Ca O Ca O", "tags": "0110111011010100010100100010011100100001110011011111110100010000010011112111221212211112112211111122211222221222112122222212122111112212221211111111111111111111", "positions_angstrom": [[2.528, 2.356, 7.807], [3.131, 0.118, 10.462], [7.645, 2.713, 9.78], [9.384, 2.866, 5.534], [5.278, 4.186, 17.464], [2.913, 2.265, 11.876], [4.003, 10.321, 15.008], [5.701, 1.542, 8.192], [5.328, 2.102, 10.81], [1.523, 7.334, 10.024], [9.777, 0.232, 5.804], [2.697, 8.121, 10.906], [1.121, 2.605, 8.581], [4.993, 10.408, 13.763], [4.651, 5.591, 5.264], [5.046, 5.304, 8.419], [5.757, 1.38, 6.58], [9.168, 8.992, 9.724], [10.267, 6.33, 7.62], [3.655, 5.744, 14.608], [6.161, 8.542, 7.922], [0.676, 4.146, 8.424], [4.24, 9.432, 12.62], [8.3, 8.687, 6.252], [2.06, 7.514, 8.405], [2.782, 2.344, 6.188], [5.026, 1.523, 17.365], [6.246, 7.569, 5.479], [6.214, 5.723, 7.387], [5.186, 1.407, 13.179], [10.492, 8.053, 10.102], [8.337, 3.822, 10.789], [2.756, 3.814, 5.501], [6.211, 10.37, 6.105], [7.231, 4.68, 11.584], [10.495, 1.789, 7.74], [9.468, 9.701, 8.258], [2.093, 6.323, 6.095], [4.251, 1.66, 5.966], [5.273, 8.953, 10.335], [1.22, 2.068, 10.102], [7.761, 7.87, 9.805], [6.706, 8.83, 6.425], [8.045, 3.649, 6.121], [3.836, 9.26, 11.017], [4.11, 3.191, 15.42], [3.29, 5.213, 6.083], [9.7, 6.445, 15.871], [8.808, 9.968, 10.891], [5.232, 6.568, 9.467], [5.3, 2.862, 16.509], [5.418, 3.982, 9.2], [1.104, 0.422, 12.282], [1.375, 5.897, 10.685], [1.117, 7.121, 7.134], [3.469, 4.211, 14.227], [1.428, 1.684, 5.54], [7.371, 4.934, 5.292], [9.78, 4.975, 8.386], [4.489, 2.427, 12.132], [6.162, 5.963, 5.782], [6.855, 2.518, 6.144], [9.676, 9.382, 6.688], [8.59, 4.231, 7.561], [10.389, 1.69, 6.108], [6.136, 7.942, 9.392], [3.717, 4.89, 7.613], [0.492, 8.458, 6.442], [2.005, 1.064, 11.179], [9.148, 5.023, 9.893], [6.064, 2.541, 9.436], [8.384, 6.938, 14.952], [3.563, 9.108, 23.736], [1.9, 6.211, 19.354], [9.92, 2.237, 15.822], [2.95, 8.008, 19.508], [1.814, 2.707, 23.305], [1.815, 7.956, 23.303], [8.729, 3.058, 19.834], [7.066, 6.667, 23.672], [9.07, 1.387, 18.796], [3.563, 5.292, 22.205], [5.314, 7.955, 23.304], [1.133, 8.734, 15.04], [4.667, 7.962, 15.958], [1.877, 1.296, 18.67], [7.323, 5.157, 20.052], [0.068, 0.042, 22.204], [10.496, 5.958, 19.987], [8.865, 7.824, 13.666], [0.062, 3.858, 23.729], [5.313, 9.422, 21.916], [1.984, 2.905, 19.744], [5.296, 1.118, 19.366], [5.121, 8.177, 19.679], [8.403, 1.998, 16.932], [5.358, 4.416, 19.454], [4.072, 2.771, 19.715], [0.065, 6.668, 23.672], [3.566, 1.418, 23.678], [1.815, 4.172, 21.914], [6.094, 9.197, 16.251], [1.836, 9.897, 19.408], [8.817, 9.426, 21.912], [1.816, 1.445, 21.724], [8.818, 6.697, 21.718], [8.814, 2.705, 23.298], [0.065, 9.11, 23.729], [8.566, 9.902, 19.033], [7.062, 3.856, 23.725], [5.311, 1.443, 21.718], [7.066, 1.416, 23.669], [8.613, 6.715, 19.608], [0.412, 7.946, 16.643], [5.314, 6.694, 21.72], [5.265, 6.472, 18.782], [5.313, 2.706, 23.299], [8.814, 4.175, 21.91], [8.82, 1.446, 21.716], [0.064, 5.291, 22.203], [1.817, 6.694, 21.72], [7.065, 0.04, 22.203], [10.458, 10.042, 20.101], [3.564, 3.859, 23.731], [3.75, 10.436, 20.131], [7.063, 5.292, 22.203], [3.564, 0.041, 22.209], [3.468, 5.192, 20.141], [6.625, 2.741, 19.494], [7.306, 8.161, 19.843], [1.748, 4.305, 18.362], [9.424, 8.066, 18.305], [1.817, 9.42, 21.912], [8.816, 7.958, 23.3], [6.993, 0.168, 20.105], [3.564, 6.667, 23.675], [0.065, 1.417, 23.675], [5.312, 4.173, 21.909], [5.429, 9.494, 18.256], [7.065, 9.108, 23.729], [7.878, 10.451, 17.144], [1.717, 6.648, 17.354], [0.098, 3.199, 20.338], [7.502, 7.849, 15.994], [1.946, 3.798, 13.988], [6.778, 2.7, 15.813], [1.245, 9.496, 17.622], [8.855, 3.79, 17.953], [7.653, 5.652, 14.345], [9.28, 10.372, 13.261], [6.97, 3.824, 13.644], [4.557, 3.85, 12.946], [1.926, 1.003, 15.876], [0.14, 4.447, 16.617], [1.049, 3.997, 11.841], [4.144, 6.08, 16.771], [8.365, 6.623, 11.831], [9.391, 3.248, 11.856], [3.142, 8.04, 14.31], [6.43, 9.923, 14.313]]}, "structure_after_r2SCAN": {"cell_angstrom": [10.5, 10.5, 29.0], "elements": "O O O O O O O O O Si O O Si Si O Si Si Si O O O O O O O Si O O O O O Si O O O O O O O O O O Si Si Si O Si O O O Si O O O Si Si O O Si Si Si O Si O Si Si O O Si O Si Si O Hf O O Hf Hf Hf O O Hf Hf O O O O Hf O O O O Hf Hf Hf Hf Hf O O O O Hf Hf O O O Hf O Hf O O O Hf Hf O O Hf O O Hf O Hf O O O Hf Hf O O O O O O Hf O O O O O O O O O O O O O O O Ra Ca O Ra Ca Ca Ca Ca O Ca O", "tags": "0110111011010100010100100010011100100001110011011111110100010000010011112111221212211112112211111122211222221222112122222212122111112212221211111111111111111111", "positions_angstrom": [[2.528, 2.356, 7.807], [3.159, 0.269, 10.458], [7.705, 2.77, 9.694], [9.384, 2.866, 5.534], [5.519, 4.502, 17.221], [3.029, 2.711, 11.368], [4.314, 10.271, 15.02], [5.701, 1.542, 8.192], [5.55, 2.129, 10.886], [1.498, 7.39, 10.015], [9.777, 0.232, 5.804], [2.623, 8.27, 10.866], [1.121, 2.605, 8.581], [5.026, 10.561, 13.611], [4.651, 5.591, 5.264], [5.046, 5.304, 8.419], [5.757, 1.38, 6.58], [9.16, 9.045, 9.727], [10.267, 6.33, 7.62], [3.584, 5.947, 14.425], [6.161, 8.542, 7.922], [0.676, 4.146, 8.424], [4.263, 9.518, 12.545], [8.3, 8.687, 6.252], [2.06, 7.514, 8.405], [2.782, 2.344, 6.188], [5.222, 1.844, 17.142], [6.246, 7.569, 5.479], [6.214, 5.723, 7.387], [4.655, 1.559, 13.148], [10.448, 8.046, 10.068], [8.295, 3.901, 10.738], [2.756, 3.814, 5.501], [6.211, 10.37, 6.105], [7.175, 4.821, 11.407], [10.495, 1.789, 7.74], [9.468, 9.701, 8.258], [2.093, 6.323, 6.095], [4.251, 1.66, 5.966], [5.204, 9.002, 10.254], [1.09, 2.041, 10.086], [7.732, 7.954, 9.827], [6.706, 8.83, 6.425], [8.045, 3.649, 6.121], [3.802, 9.366, 10.964], [4.214, 3.493, 15.288], [3.29, 5.213, 6.083], [9.985, 6.659, 15.625], [8.88, 10.094, 10.837], [5.225, 6.574, 9.46], [5.468, 3.173, 16.283], [5.403, 3.962, 9.186], [1.443, 0.91, 12.498], [1.391, 5.963, 10.689], [1.117, 7.121, 7.134], [3.547, 4.411, 14.055], [1.428, 1.684, 5.54], [7.371, 4.934, 5.292], [9.78, 4.975, 8.386], [4.509, 2.666, 11.987], [6.162, 5.963, 5.782], [6.855, 2.518, 6.144], [9.676, 9.382, 6.688], [8.59, 4.231, 7.561], [10.389, 1.69, 6.108], [6.112, 7.964, 9.396], [3.717, 4.89, 7.613], [0.492, 8.458, 6.442], [2.132, 1.328, 11.153], [9.21, 5.044, 9.897], [6.118, 2.55, 9.419], [8.733, 7.184, 14.646], [3.797, 9.484, 23.431], [2.132, 6.619, 19.067], [10.042, 2.528, 15.506], [3.172, 8.403, 19.214], [2.048, 3.084, 23.001], [2.048, 8.332, 22.999], [8.98, 3.416, 19.532], [7.299, 7.043, 23.368], [9.26, 1.728, 18.531], [3.797, 5.668, 21.9], [5.548, 8.332, 23.0], [1.256, 9.056, 14.77], [5.149, 7.914, 15.538], [2.115, 1.703, 18.349], [7.554, 5.534, 19.763], [0.301, 0.419, 21.9], [10.728, 6.333, 19.689], [9.294, 7.948, 13.334], [0.295, 4.234, 23.424], [5.546, 9.799, 21.611], [2.222, 3.306, 19.407], [5.518, 1.524, 19.115], [5.344, 8.547, 19.364], [8.576, 2.327, 16.667], [5.596, 4.798, 19.192], [4.3, 3.164, 19.474], [0.298, 7.045, 23.367], [3.799, 1.794, 23.373], [2.048, 4.548, 21.609], [6.282, 9.389, 15.88], [2.053, 10.319, 19.063], [9.05, 9.803, 21.607], [2.05, 1.821, 21.419], [9.051, 7.074, 21.413], [9.048, 3.082, 22.994], [0.299, 9.486, 23.425], [8.764, 10.248, 18.72], [7.295, 4.232, 23.42], [5.544, 1.82, 21.413], [7.299, 1.793, 23.364], [8.838, 7.074, 19.308], [0.588, 8.282, 16.386], [5.548, 7.071, 21.416], [5.476, 6.817, 18.505], [5.546, 3.082, 22.994], [9.047, 4.551, 21.606], [9.053, 1.823, 21.411], [0.297, 5.668, 21.899], [2.05, 7.07, 21.416], [7.298, 0.416, 21.898], [10.693, 10.412, 19.801], [3.798, 4.235, 23.427], [4.003, 10.799, 19.818], [7.297, 5.668, 21.899], [3.798, 0.417, 21.905], [3.683, 5.58, 19.843], [6.865, 3.119, 19.235], [7.532, 8.512, 19.567], [2.009, 4.718, 18.035], [9.63, 8.426, 18.018], [2.051, 9.796, 21.607], [9.049, 8.335, 22.996], [7.178, 0.498, 19.796], [3.798, 7.043, 23.371], [0.298, 1.793, 23.371], [5.545, 4.549, 21.605], [5.659, 9.704, 17.848], [7.298, 9.484, 23.424], [8.097, 10.782, 16.861], [1.992, 7.087, 17.069], [0.347, 3.582, 20.046], [7.919, 8.255, 15.583], [2.056, 3.882, 13.84], [6.92, 2.996, 15.551], [1.414, 9.857, 17.329], [9.089, 4.121, 17.648], [7.942, 5.916, 14.049], [9.46, 10.546, 13.212], [7.251, 4.026, 13.477], [4.66, 4.069, 12.812], [2.097, 1.255, 15.366], [0.408, 4.68, 16.271], [0.996, 4.075, 11.799], [4.273, 6.286, 16.549], [8.506, 6.706, 11.713], [9.241, 3.358, 11.926], [3.267, 8.177, 14.201], [6.579, 10.3, 13.934]]}, "run_times": ["melt and quench of 2 cells with the learned potential PET-MAD, 64 runs (160 atoms): 3,443 to 6,582 s each on 4 vCPUs (AMD EPYC, Intel Xeon).", "r²SCAN relaxation, 127 runs (160 atoms): 231 to 2,718 s each on 16 vCPUs (AMD EPYC, Intel Xeon).", "HSE06 single point, 4 runs (160 atoms): 812 to 946 s each on 16 vCPUs (Intel Xeon)."]}